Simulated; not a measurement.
{"formula": "Y2Pd2Bi", "space_group": "P4/mbm", "property": "Bader charges", "method": {"name": "r²SCAN, with Bader's analysis of the density", "program": "our DFT code", "known_error": "In our tests on over 100 crystals, our DFT code's and VASP's mean charges of an element differed by 0.01 e in the median, and by about 0.3 e at most, in perchlorates, where our DFT code's match a calculation with all the electrons."}, "notes": ["A Bader charge is not an oxidation state: in a salt it's usually smaller, and in an alloy it also counts how the atoms share the space.", "Our own script averages the atoms' charges, and gives any maximum of the density on a bond between two like atoms of a non-metal or metalloid to those atoms.", "Electrons between the atoms, as in an electride, count as an atom's unless the density has a maximum there.", "The values leave out spin–orbit coupling."], "structure": {"cell": {"a": 7.838, "c": 3.697}, "sites": [["Y", "4g", 0.1713, 0.6713, 0], ["Pd", "4h", 0.376, 0.876, 0.5], ["Bi", "2b", 0, 0, 0.5]], "relaxed_in": "r²SCAN", "starting_structure": "a calculated one from the Alexandria database"}, "values": {"mean_charges_e": {"Y": 1.7, "Pd": -1.33, "Bi": -0.73}, "mean_basin_volumes_Å3": {"Y": 15.7, "Pd": 24.9, "Bi": 32.3}}, "ground_state": {"method": "r²SCAN", "program": "our DFT code", "energy_above_hull_meV_per_atom": 82, "magnetic_order": "none"}, "run_times": {"this_property": ["Our DFT code, r²SCAN single point with Bader charges (10 atoms, 400 k-points): 26 s on 4 vCPUs (AMD EPYC)."]}}